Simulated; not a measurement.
{"formula": "VIrGe", "space_group": "F-43m", "property": "effective masses", "method": {"name": "r²SCAN without spin–orbit coupling or phonons, as the bare bands' conductivity masses, averaged over each edge's carriers at 300 K", "program": "The DFT code and BoltzTraP2 26.3.1"}, "notes": ["The distance to the next band is the least at one k-point, among the states within 0.1 eV of the edge.", "Spin–orbit coupling on its heavy atoms can change the masses markedly.", "Spin–orbit coupling splits a degenerate valence top, and in our tests on nine cubic crystals made the holes' density-of-states mass 1.8 times lighter.", "The remaining notes are on the crystal's structure and ground state.", "In an intermetallic compound, boride, carbide or silicide of a transition metal, the gap in r²SCAN can be too wide as well as too narrow."], "caution": "Some of these results are doubtful; see the notes after them.", "structure": {"cell": {"a": 5.797}, "sites": [["V", "4a", 0, 0, 0], ["Ir", "4c", 0.25, 0.25, 0.25], ["Ge", "4b", 0.5, 0.5, 0.5]], "relaxed_in": "r²SCAN", "starting_structure": "a calculated one from the Alexandria database"}, "values": {"electron_mass_mₑ": 0.47, "electron_density_of_states_mass_mₑ": 0.99, "effective_density_of_conduction_states_at_300_K_per_cm3": 2.5e+19, "conduction_bottom_at": "X", "distance_to_the_next_conduction_band_eV": 1.06, "hole_mass_mₑ": 0.91, "hole_density_of_states_mass_mₑ": 3.8, "effective_density_of_valence_states_at_300_K_per_cm3": 1.8e+20, "valence_top_at": "L", "distance_to_the_next_valence_band_eV": 0.0}, "ground_state": {"method": "r²SCAN", "program": "dft", "energy_above_hull_meV_per_atom": 0, "magnetic_order": "none"}, "notes_on_the_results": {"notes": ["Two bands meet at the valence top.", "The gap of these bands, 0.55 eV, is well under HSE06's with spin–orbit coupling, 1.19, so their edges may be other states than the real ones, or have other shapes."], "on_the_method": {"known_error": "These bands' gap is far from HSE06's, which our tests don't cover, and a light band's mass can then be off by a factor of two or more."}}, "run_times": {"this_property": ["r²SCAN single point with band energies, 6 runs (3 atoms, 432 k-points): from 5 s (bands at 45 k-points) to 10 s (bands at 320 k-points) on 4 vCPUs (AMD EPYC), summing to 49 s.", "BoltzTraP2, band interpolation and Boltzmann transport (3 atoms, 4 bands, 570 irreducible k-points): 35 s on 4 vCPUs (Intel Xeon).", "Together these used 5.6 vCPU-minutes."]}}